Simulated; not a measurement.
{"fragment": "SiH3SiH2", "formula": "Si2H5", "covered_by": "tmm*, 2 in the cell, or 2.1 a nm²", "abbreviations": {"tmm": "trimethylenemethane, C4H6"}, "face": "CsCl-type RuSi(110)", "about": "Part of a network of reactions for the thermal atomic layer deposition of RuSi on itself. The slab was cut from the crystal at rev-vdW-DF2's lattice (a = 2.931 Å), and is 6.3 Å thick, with its lowest 50% of atoms held and Ru and Si outermost. In rev-vdW-DF2 it had the lowest surface energy of 8 endings of 5 low-index faces that aren't polar, each in its smallest cell, at chemical potentials midway between those of the film's equilibria with its two neighbouring solids. In rev-vdW-DF2's tests of this slab with Cl, CO and an adatom, a finer k-mesh than the energies' moved an energy of adsorption by up to 0.03 eV (1.5%), a wider cell (where the site was the same) by 0.02 eV (1.1%), and more held layers by 0.04 eV (2.2%), where the percentages are of those energies' mean size. The film is taken to be this form of the crystal, though it may grow in another, or be amorphous.", "method": "Plane-wave PAW DFT in our DFT code. rev-vdW-DF2 made the structures and vibrations, from starts that learned potentials proposed, and r²SCAN+rVV10, optB88-vdW and RPBE are single points on those structures. optB88-vdW is close kin to rev-vdW-DF2, so their agreement shows little. RPBE has no dispersion, so it binds large fragments too weakly, to the slab and to each other. A star marks what is adsorbed. Energies are electronic, with no zero-point energy unless they say so. PET-MAD ran with D3 dispersion. The slab is Ru32Si32, with its lowest 32 atoms held, in a cell of 0.97 nm² by 22.5 Å, with a dipole correction. Its k-mesh is 2×2 shifted for structures and 3×3 for energies, which are extrapolated from a Gaussian smearing of 0.2 eV. Each energy had a search for lower electronic states. rev-vdW-DF2's also tested for a magnet, and the other methods have spin only where it found one. In a bond or a structure the slab's atoms are marked (s) and the layer's (l), and z is from the slab's highest atom under the layer alone. Atoms count as bonded within 1.22 times the sum of their covalent radii plus 0.1 Å, and hollows of different stacking aren't told apart. Wavenumbers are with the slab held still, so by the reduced mass the stretch of a bond to one of its atoms is too low, by up to about half where that atom is much the lighter. The layer is held still too, so the stretch of a heavy atom's bond to one of its light atoms can be several times too low. The layer's copies are spectators, and whatever the equation names is added to them. Every structure has that same count, which stay whole on the slab but are arranged anew, and its energy is taken against the layer alone, as its own search arranged it, which needn't be the lowest way. What is added can squeeze the spectators into the rest of a small cell, which can cost more than on a wide face at this coverage. Only a metal atom that is added, bare or in a complex, may bond to spectators, and not if one of its ligands is their like. Any other bond to one counts as another species, and so as another step. Whether such a layer would form, or last at a process's temperature, isn't tested here.", "the_layer_alone_in_rev-vdW-DF2": {"copies_by_their_bonds": {"C to 1 Ru (×2); C to 1 Si": 2}}, "known_errors": ["Against 9 binding energies of H, O and small molecules on Ru, Rh and Ir, derived from measurements, the mean absolute error was 0.33 eV (29% of the mean size) in rev-vdW-DF2, 0.49 (43%) in r²SCAN+rVV10, 0.33 (29%) in optB88-vdW and 0.29 (25%) in RPBE. In rev-vdW-DF2, all of them were too strong. RPBE's error is mostly that of NH₃ and two alkanes, which it binds too weakly or not at all. In rev-vdW-DF2, 7 differences between them of over 0.2 eV (0.61 on average) were 25% off, and 100% had the right sign. So rev-vdW-DF2 missed our pass mark (0.2 eV and 25%, with differences under 50% off and 85% right in sign). Trends between faces are barely tested. No measured case had a halogen, a precursor or a large ligand, or was on Mo or a compound.", "That check is of clean faces. Among spectators only two values were checked, water's binding among O on Ru and CO's barrier to burning among O on Rh (with 0.44 of a layer, against the measured 0.5), and the mean absolute error was 0.18 eV (20% of the mean size) in rev-vdW-DF2, 0.33 (37%) in r²SCAN+rVV10, 0.18 (21%) in optB88-vdW and 0.27 (30%) in RPBE. These are too few for a pass.", "A lower arrangement may exist. A fragment that is no step's reactant has seldom had such a start.", "Of 161 random states and tops on covered faces, a search twice as long from another seed found one lower by over 0.1 eV for 29 (18%), by 1.12 eV at most, and only a higher one for 25. It found one for 1 of the 2 that had none.", "In 14 random cases with no spin in the narrower cells, VASP's r²SCAN+rVV10 gave the saddles' heights over their two ends within 0.008 eV of this program's on average (1.0% of their mean size), and 0.04 eV at worst."], "search": "The learned potential PET-MAD relaxed 72 starts, and then 32 changes to the lowest. One more had DFT's state on the clean face, held while the spectators settled. Some were set aside, as it broke up (15 starts); it bonded to a spectator (6 starts). Another learned potential relaxed the lowest again. DFT relaxed 3 of the proposed structures.", "reaction": "2 SiH4(g) → SiH3SiH2* + 1.5 H2(g)", "its_energy_eV": {"covered": {"rev-vdW-DF2": -2.42, "r²SCAN+rVV10": -2.55, "optB88-vdW": -2.27, "RPBE": -1.21, "range": "1.34 eV, 63% of their mean size (0.28 eV without RPBE)", "signs": "agree"}}, "in_rev-vdW-DF2": {"bonded": "Si to 2 Ru (×2); H to 1 Ru", "bonds_to_the_slab_Å": {"Si1–Ru(s)": [2.42, 2.44], "Si4–Ru(s)": [2.39, 2.52], "H7–Ru(s)": [1.7]}, "own_bonds_Å": {"Si1–H2": 1.51, "Si1–H3": 1.51, "Si4–H5": 1.5, "Si4–H6": 1.5, "Si4–H7": 1.78}, "bader_charge_e": 0.31, "bader_charges_e": {"Si1": 1.51, "H2": -0.66, "H3": -0.66, "Si4": 1.81, "H5": -0.65, "H6": -0.65, "H7": -0.39}, "work_function_eV": {"the_layer_alone": 4.26, "with_it": 4.36}, "wavenumbers_cm-1": "119 150 186 240 316 330 332 503 532 550 618 643 650 918 959 974 1653 2040 2049 2098 2110", "to_the_nearest_spectators_Å": ["Si1–H(l) 3.07", "Si1–H(l) 3.07"], "structure_Å": "Si1 0.00 0.00 1.64; H2 -0.94 0.69 2.59; H3 0.97 -0.66 2.59; Si4 -1.70 -2.40 1.74; H5 -0.78 -3.13 2.67; H6 -2.69 -1.77 2.67; H7 -2.71 -3.83 1.44; Ru(s) 0.75 1.07 -0.39; Ru(s) -0.91 -1.29 -0.22; Ru(s) -2.59 -3.66 -0.25; H(l) 2.74 0.85 2.74; H(l) -0.12 2.86 2.74"}, "notes": ["So that value says nothing of the layer's effect, and isn't given."], "doubts": ["Some of these results are doubtful; see the notes after them."], "notes_on_the_results": {"doubts": ["SiH3SiH2* is 0.55 eV higher in rev-vdW-DF2 in the lowest pose found with no bond past the usual limit."]}, "run_times": ["a search for a fragment's layers with the learned potential PET-MAD (124 atoms): 1,858 s on 16 vCPUs (AMD EPYC).", "anneals by molecular dynamics, and relaxations with a learned potential, and not DFT (84 atoms): 142 s on one shared H100.", "relaxations with a learned potential, and not DFT, 2 runs (84 to 91 atoms): 1 to 2 s each on one shared H100.", "rev-vdW-DF2 relaxation of a slab in our DFT code, 8 runs (84 to 91 atoms): 52 to 150 s each on 16 vCPUs (AMD EPYC, Intel Xeon).", "rev-vdW-DF2 single point on a slab in our DFT code, with a search for lower electronic states, 4 runs (84 to 91 atoms): 29 to 270 s each on 16 vCPUs (AMD EPYC, Intel Xeon).", "a search for a fragment's poses with the learned potential PET-MAD (71 atoms): 102 s on 16 vCPUs (AMD EPYC).", "a search for a fragment's poses among spectators with the learned potential PET-MAD (91 atoms): 586 s on 16 vCPUs (Intel Xeon).", "a search for spectators' places around a held fragment with the learned potential PET-MAD (91 atoms): 113 s on 16 vCPUs (Intel Xeon).", "r²SCAN+rVV10 single point on a slab in our DFT code, with a search for lower electronic states, 2 runs (84 to 91 atoms): 74 to 118 s each on 16 vCPUs (AMD EPYC, Intel Xeon).", "optB88-vdW single point on a slab in our DFT code, with a search for lower electronic states, 2 runs (84 to 91 atoms): 29 to 40 s each on 16 vCPUs (AMD EPYC).", "RPBE single point on a slab in our DFT code, with a search for lower electronic states, 2 runs (84 to 91 atoms): 21 to 23 s each on 16 vCPUs (AMD EPYC).", "rev-vdW-DF2 force constants of an adsorbate by finite differences in our DFT code, 2 runs (91 atoms): 150 to 178 s each on 16 vCPUs (AMD EPYC)."]}